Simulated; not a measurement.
{"formula": "V2Cr4Si5", "space_group": "Ibam", "property": "magnetic ground state among collinear orders", "method": {"name": "r²SCAN", "program": "dft", "known_error": "On metals of V to Ni other than oxides and halides in our tests, it told rightly whether a magnet has a net moment or is an antiferromagnet in 82 of 96, made strong magnets' net moments 14% too large on average, and gave moments to 13 of 22 that have no magnetic order. Its competing phases and elements may have used any of our builds. Put on one zero, their energies agreed within 0.13 meV per atom in nine of ten, but about one magnetic run in fifty ended in another state."}, "notes": ["The moments are spins alone, and a site's is that within a sphere whose radius is about 0.4 of its atom's shortest bond.", "A label such as Cr1 counts that element's sites, in the structure's order.", "The polarisation is averaged over about 0.1 eV.", "Moments that are too large can reverse the polarisation's sign, as they do in iron.", "r²SCAN puts the magnetic metals Cr, Fe and Co too low in energy beside many of their compounds, so one that has been made can seem unstable, most of all where that element is among its competing phases.", "In our tests r²SCAN made most magnetic metals' net moments too large, a few by over half. A weak moment can be several times too large, and even a large one may not be real."], "caution": "Some of these results are doubtful; see the notes after them.", "values": {"magnetic_order": "ferromagnetic", "kind_of_order_is_decided_in_this_method": true, "net_moment_μB_per_formula_unit": 5.24, "magnetisation_T": 0.46, "site_moments_μB": {"V": 0.72, "Cr1": 0.72, "Cr2": 1.1, "Si1": -0.06, "Si2": -0.05, "Si3": -0.04}, "spin_polarisation_at_fermi_level_percent": 14, "list_of_orders": [{"order": "parallel spins", "energy_meV_per_magnetic_atom": 0}, {"order": "spins opposed in none of the Cr1–Cr1 pairs at 2.36 Å, none of the Cr2–V pairs at 2.85 Å, none of the Cr1–V pairs at 2.95 Å, all of the Cr2–Cr2 pairs at 3.05 Å and none of the V–V pairs at 4.52 Å", "energy_meV_per_magnetic_atom": 7.3}, {"order": "spins opposed in all of the Cr2–V pairs at 2.85 Å, none of the Cr2–Cr2 pairs at 3.05 Å and all of the V–V pairs at 4.52 Å (1.1 μB on V and 1.3 μB on only half of the Cr)", "energy_meV_per_magnetic_atom": 10.0}, {"order": "spins opposed in all of the Cr1–Cr1 pairs at 2.36 Å, none of the Cr2–V pairs at 2.85 Å, half of the Cr1–V pairs at 2.95 Å, none of the Cr2–Cr2 pairs at 3.05 Å and all of the V–V pairs at 4.52 Å", "energy_meV_per_magnetic_atom": 34}]}, "structure": {"cell": {"a": 7.336, "b": 15.467, "c": 4.728}, "sites": [["V", "8j", 0.1171, 0.1424, 0], ["Cr", "8g", 0, 0.308, 0.25], ["Cr", "8j", 0.2453, 0.4376, 0], ["Si", "4a", 0, 0, 0.25], ["Si", "8j", 0.0861, 0.5655, 0], ["Si", "8j", 0.2036, 0.7878, 0]], "relaxed_in": "r²SCAN", "starting_structure": "a guess, made by putting other elements into another crystal's structure, and relaxing or resizing it with learned potentials"}, "ground_state": {"method": "r²SCAN", "program": "dft", "energy_above_hull_meV_per_atom": 3}, "notes_on_the_results": {"notes": ["By their coarse meshes of k-points, the list's energies can be several meV off.", "This is the lowest state found from 37 collinear starts. The list's distances and energies, per V or Cr atom, are from rougher runs with fewer k-points, on the structure relaxed from parallel spins. With the two compared states relaxed and with the full k-points, the best other state (spins opposed in all of the Cr2–V pairs at 2.85 Å, none of Cr2–Cr2 at 3.05 Å and all of V–V at 4.52 Å) lies 5.5 meV per V or Cr atom higher. The list leaves out further states, from +13.0 up."]}}